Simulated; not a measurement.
{"material": "amorphous AlSmO₃ on Si", "family": "amorphous insulators on silicon, germanium and other cubic channels", "design": {"channel": "Si", "host": "Al", "guest": "Sm", "share": 0.5, "nitrogen": 0}, "what": "one periodic stack of amorphous AlSmO₃ and Si(001), with two interfaces", "formula": "Al24Sm24O88Si88", "method": "A stack is periodic, with two abrupt interfaces on Si(001), and has no native oxide, interlayer, hydrogen or fixed charge. The insulator has just enough extra anions to take the electrons of the faces' cut bonds. The insulator was melted and quenched between the faces by the learned potential PET-MAD, with every mass set to 25 u, under restraints that keep the channel whole, its back bonds free of anions, the anions apart and the film unpolarised. Then r²SCAN relaxed it for up to about eight steps at one k-point, with the channel's inner planes held, and lined up the two sides by the potentials at their atoms. The insulator's edges are medians over 6 cells of the glass alone, which PET-MAD quenched and r²SCAN relaxed. They are from PBE0 with 1/ε∞ of exact exchange, in one snapshot of PET-MAD's zero-point and 300 K vibrations. The channel's edges are HSE06's at r²SCAN's lattice, with the valence edge raised as spin–orbit coupling raises r²SCAN's. The code is our DFT code, but for the channel's lattice and spin–orbit shift and the glass's ε∞, which are VASP's.", "check_against_measurements": {"summary": "This method failed its check, against internal photoemission from one group on 12 channels and photoemission from seven groups on silicon. Between channels, a change in the insulator's conduction edge over the channel's valence edge was 0.68 eV off (root mean square), where 0.5 was allowed and predicting no change gives 0.70. A change of insulator was 0.69 eV off for electrons, against 0.64, and 0.87 for holes, against 0.92. Without silica, both were about twice as far off as predicting no change. Against internal photoemission, the conduction edges of insulators other than silica lay 0.5 eV too low on silicon, on average, and 0.5 eV too high on germanium. Barriers for holes were 0.7 eV too high on average, and Al₂O₃'s and HfO₂'s on silicon 0.9 to 2.3 eV too high. Nine of the alloy channels weren't compared, SiGe among them. The channel's gap, which the barrier for electrons subtracts, is unchecked, as are the density, the permittivity and the bonds.", "properties": {}}, "known_limit": "Where our DFT code holds a lanthanide's 4f shell in the core, it uses pslibrary's PAW files with an added f projector. That projector was set by agreement with VASP, so a repeat in VASP isn't wholly independent.", "caveats": ["The potential feels no long-range field, and it sets where the ions near the interface end up, and so the interface's dipole. Melting eight pairs again in r²SCAN moved their mean barriers by up to 0.7 eV, and the standard errors leave that out.", "A stack has a gap if r²SCAN gives it over 0.3 eV at its one k-point. The others are averaged in, and the mean is unsound if they are the majority.", "The learned potential treated Sm as Y. DFT has Sm with its 4f shell in the core, so the edges leave out any 4f levels.", "By our own rule, a cell is partly crystallised if its cations' strongest Bragg peak is over half a perfect crystal's. Glassy ones have 0.15 to 0.4 of it, and some lie between.", "The hybrid's gaps of these glasses can miss those of real films by about 2 eV either way. Silica's is 9.9 eV against a measured 8.9 (Afanas'ev and Stesmans, 2000)."], "against_photoemission": "This very pair wasn't compared. In the check's Al₂O₃ on Si, the insulator's conduction edge over the channel's valence edge is 1.37 eV below the median of 4 series of measurements (whose values span 0.6 eV), and the barrier for holes is 1.87 eV above the median of 6 series of measurements (whose values span 1.0 eV). In the check's Al₂Hf₂O₇ on Si, the insulator's conduction edge over the channel's valence edge is 0.76 eV below one group's measured value, and the barrier for holes is 1.77 eV above one group's measured value. In the check's AlLaO₃ on Si, the insulator's conduction edge over the channel's valence edge is within 0.1 eV of one group's measured value, and the barrier for holes is 0.36 eV above what follows from that group's gap of the insulator. This design may miss by another amount.", "this_stack": {"electron_barrier_ev": 1.699, "hole_barrier_ev": 3.412, "r2scan_gap_at_one_k_point_ev": 1.162}, "mean_of_all_stacks": {"electron_barrier_ev": 2.06, "hole_barrier_ev": 3.05, "percent_with_a_gap": 90.0}, "partly_crystallised": false, "strongest_bragg_peak_of_the_cations": 0.333, "mean_atom_of_the_channel_faces": {"bonds_to_insulator_anions": 2.0, "bonds_to_insulator_cations": 0.0, "bonds_along_the_face": 0.0, "share_with_under_four_bonds": 0.0}, "largest_force_left_ev_angstrom": 0.063, "quench_ps": 13.8, "structure_from_learned_potential": {"lattice_angstrom": [[10.88, 0.0, 0.0], [0.0, 10.88, 0.0], [0.0, 0.0, 30.823]], "sites_fractional": [["Si", 0.9829, 0.9879, 0.4433], ["Si", 0.2887, 0.2712, 0.4364], ["Si", 0.999, 0.4962, 0.4444], ["Si", 0.2847, 0.7867, 0.4463], ["Si", 0.4977, 0.9858, 0.4395], ["Si", 0.8016, 0.2775, 0.4456], ["Si", 0.4975, 0.4807, 0.4371], ["Si", 0.7661, 0.7843, 0.4455], ["Si", 0.1344, 0.3823, 0.3984], ["Si", 0.3854, 0.1222, 0.3954], ["Si", 0.1292, 0.877, 0.4014], ["Si", 0.3785, 0.63, 0.4], ["Si", 0.6433, 0.3705, 0.3992], ["Si", 0.8847, 0.1298, 0.3973], ["Si", 0.63, 0.8749, 0.3949], ["Si", 0.8791, 0.6341, 0.4027], ["Si", 0.0082, 0.2551, 0.3535], ["Si", 0.2491, 0.0016, 0.3539], ["Si", 0.0041, 0.7524, 0.3554], ["Si", 0.2542, 0.5076, 0.3535], ["Si", 0.5093, 0.2528, 0.3534], ["Si", 0.7536, 0.0063, 0.3532], ["Si", 0.5021, 0.7491, 0.353], ["Si", 0.7562, 0.5069, 0.3552], ["Si", 0.125, 0.125, 0.3088], ["Si", 0.375, 0.375, 0.3088], ["Si", 0.125, 0.625, 0.3088], ["Si", 0.375, 0.875, 0.3088], ["Si", 0.625, 0.125, 0.3088], ["Si", 0.875, 0.375, 0.3088], ["Si", 0.625, 0.625, 0.3088], ["Si", 0.875, 0.875, 0.3088], ["Si", 0.0, 0.0, 0.2647], ["Si", 0.25, 0.25, 0.2647], ["Si", 0.0, 0.5, 0.2647], ["Si", 0.25, 0.75, 0.2647], ["Si", 0.5, 0.0, 0.2647], ["Si", 0.75, 0.25, 0.2647], ["Si", 0.5, 0.5, 0.2647], ["Si", 0.75, 0.75, 0.2647], ["Si", 0.125, 0.375, 0.2206], ["Si", 0.375, 0.125, 0.2206], ["Si", 0.125, 0.875, 0.2206], ["Si", 0.375, 0.625, 0.2206], ["Si", 0.625, 0.375, 0.2206], ["Si", 0.875, 0.125, 0.2206], ["Si", 0.625, 0.875, 0.2206], ["Si", 0.875, 0.625, 0.2206], ["Si", 0.0, 0.25, 0.1765], ["Si", 0.25, 0.0, 0.1765], ["Si", 0.0, 0.75, 0.1765], ["Si", 0.25, 0.5, 0.1765], ["Si", 0.5, 0.25, 0.1765], ["Si", 0.75, 0.0, 0.1765], ["Si", 0.5, 0.75, 0.1765], ["Si", 0.75, 0.5, 0.1765], ["Si", 0.125, 0.125, 0.1324], ["Si", 0.375, 0.375, 0.1324], ["Si", 0.125, 0.625, 0.1324], ["Si", 0.375, 0.875, 0.1324], ["Si", 0.625, 0.125, 0.1324], ["Si", 0.875, 0.375, 0.1324], ["Si", 0.625, 0.625, 0.1324], ["Si", 0.875, 0.875, 0.1324], ["Si", 0.9993, 0.0016, 0.0881], ["Si", 0.2499, 0.2476, 0.0862], ["Si", 0.9995, 0.5015, 0.0877], ["Si", 0.2501, 0.7487, 0.0897], ["Si", 0.5016, 0.9951, 0.0885], ["Si", 0.7519, 0.2476, 0.0891], ["Si", 0.5, 0.4987, 0.0887], ["Si", 0.7497, 0.7492, 0.086], ["Si", 0.1257, 0.3784, 0.0427], ["Si", 0.3719, 0.1104, 0.044], ["Si", 0.122, 0.8711, 0.0465], ["Si", 0.3748, 0.6238, 0.0458], ["Si", 0.6199, 0.3667, 0.0464], ["Si", 0.8776, 0.1266, 0.0431], ["Si", 0.6242, 0.8743, 0.0412], ["Si", 0.8748, 0.6243, 0.0413], ["Si", 0.9839, 0.2729, 0.9991], ["Si", 0.2648, 0.9616, 0.0005], ["Si", 0.0203, 0.7378, 0.9988], ["Si", 0.2306, 0.5264, 0.0001], ["Si", 0.5151, 0.2191, 0.0036], ["Si", 0.731, 0.0231, 0.9999], ["Si", 0.4783, 0.7607, 1.0], ["Si", 0.7613, 0.4715, 0.0039], ["O", 0.6946, 0.7298, 0.7925], ["Al", 0.7633, 0.8498, 0.5994], ["O", 0.3016, 0.4959, 0.6348], ["Al", 0.707, 0.3498, 0.6928], ["O", 0.0358, 0.2338, 0.952], ["O", 0.7506, 0.3962, 0.5745], ["O", 0.1839, 0.6653, 0.5715], ["Al", 0.3043, 0.8681, 0.6707], ["Sm", 0.9593, 0.2731, 0.6426], ["Al", 0.4515, 0.2018, 0.9091], ["O", 0.7193, 0.0043, 0.7916], ["Sm", 0.1043, 0.5568, 0.7956], ["O", 0.2379, 0.7228, 0.7926], ["Al", 0.464, 0.5371, 0.5269], ["O", 0.6611, 0.2647, 0.7408], ["Sm", 0.4548, 0.5427, 0.6769], ["Al", 0.6333, 0.7404, 0.5431], ["Sm", 0.3944, 0.0629, 0.737], ["Sm", 0.7638, 0.5262, 0.8104], ["O", 0.8121, 0.6636, 0.7187], ["O", 0.486, 0.6773, 0.5531], ["Al", 0.8049, 0.2639, 0.5496], ["O", 0.4505, 0.7464, 0.858], ["O", 0.9499, 0.7628, 0.647], ["Al", 0.5443, 0.3603, 0.7618], ["Al", 0.6357, 0.669, 0.7417], ["Sm", 0.3219, 0.8054, 0.5738], ["O", 0.1428, 0.0886, 0.8763], ["O", 0.4293, 0.3773, 0.7169], ["O", 0.8648, 0.3662, 0.987], ["Sm", 0.1303, 0.6229, 0.646], ["O", 0.3913, 0.8894, 0.4575], ["O", 0.8502, 0.4254, 0.6873], ["O", 0.4672, 0.3849, 0.548], ["Al", 0.2184, 0.872, 0.8187], ["O", 0.8192, 0.3286, 0.8318], ["O", 0.5931, 0.2609, 0.8862], ["O", 0.8633, 0.8996, 0.4594], ["O", 0.3618, 0.311, 0.8749], ["O", 0.7226, 0.743, 0.9159], ["O", 0.6327, 0.8899, 0.5658], ["Sm", 0.8063, 0.5334, 0.6198], ["Sm", 0.7221, 0.1412, 0.8443], ["Al", 0.629, 0.6081, 0.9189], ["O", 0.388, 0.0679, 0.8917], ["O", 0.9338, 0.1753, 0.7636], ["Sm", 0.0687, 0.0499, 0.7351], ["Al", 0.8534, 0.8, 0.69], ["O", 0.7878, 0.2176, 0.494], ["Al", 0.9192, 0.5352, 0.7209], ["O", 0.1951, 0.0008, 0.9557], ["O", 0.2278, 0.8491, 0.8774], ["O", 0.9295, 0.4539, 0.7716], ["O", 0.3641, 0.854, 0.982], ["O", 0.6917, 0.1575, 0.5668], ["Al", 0.2633, 0.1313, 0.6296], ["O", 0.882, 0.8966, 0.8746], ["O", 0.4699, 0.7064, 0.7641], ["O", 0.4287, 0.2404, 0.7818], ["O", 0.8996, 0.3881, 0.4575], ["O", 0.3464, 0.9795, 0.8052], ["Sm", 0.8809, 0.8556, 0.8014], ["Sm", 0.3351, 0.6836, 0.9114], ["Al", 0.252, 0.9932, 0.9021], ["O", 0.5633, 0.977, 0.7115], ["Sm", 0.0289, 0.9407, 0.6183], ["O", 0.0589, 0.5543, 0.4877], ["O", 0.276, 0.4653, 0.7771], ["O", 0.2836, 0.8917, 0.7286], ["O", 0.1955, 0.8271, 0.6317], ["O", 0.5494, 0.4334, 0.8152], ["O", 0.2153, 0.3316, 0.5606], ["O", 0.5121, 0.6894, 0.9552], ["O", 0.5543, 0.5403, 0.4808], ["O", 0.7021, 0.5047, 0.9572], ["Al", 0.7421, 0.8985, 0.9065], ["O", 0.9485, 0.2246, 0.5718], ["O", 0.7529, 0.2152, 0.6638], ["Sm", 0.1103, 0.1672, 0.536], ["O", 0.9375, 0.6649, 0.8246], ["O", 0.6339, 0.9724, 0.8746], ["O", 0.5823, 0.7084, 0.6893], ["O", 0.0334, 0.0517, 0.4866], ["O", 0.4964, 0.5327, 0.8928], ["Al", 0.2664, 0.3543, 0.6137], ["O", 0.2393, 0.7535, 0.4956], ["Sm", 0.4017, 0.5874, 0.8191], ["O", 0.7435, 0.5372, 0.8786], ["Sm", 0.9849, 0.0425, 0.9197], ["O", 0.0801, 0.9298, 0.7958], ["O", 0.7327, 0.8764, 0.6559], ["O", 0.8514, 0.1637, 0.8948], ["Sm", 0.579, 0.2869, 0.6006], ["O", 0.3077, 0.5177, 0.5109], ["O", 0.2951, 0.0388, 0.6729], ["Al", 0.5718, 0.8607, 0.6707], ["O", 0.9959, 0.0756, 0.6684], ["O", 0.8765, 0.9355, 0.5739], ["O", 0.6263, 0.1264, 0.987], ["O", 0.2337, 0.5654, 0.8629], ["O", 0.7918, 0.9745, 0.9549], ["O", 0.9867, 0.4874, 0.9066], ["Sm", 0.2627, 0.1751, 0.8289], ["O", 0.1952, 0.0453, 0.5855], ["Al", 0.9523, 0.3044, 0.7984], ["Sm", 0.7519, 0.0793, 0.7225], ["Sm", 0.8303, 0.3653, 0.9082], ["O", 0.7417, 0.6925, 0.5834], ["O", 0.2183, 0.1924, 0.7514], ["O", 0.4396, 0.8566, 0.6371], ["Sm", 0.5493, 0.8739, 0.8202], ["O", 0.0678, 0.5913, 0.7192], ["O", 0.4426, 0.2605, 0.9606], ["O", 0.2517, 0.2366, 0.487], ["O", 0.1317, 0.6382, 0.9909], ["O", 0.9967, 0.4824, 0.6247], ["Al", 0.3237, 0.3557, 0.5195], ["O", 0.4002, 0.3677, 0.4537], ["O", 0.6196, 0.4336, 0.6521], ["Sm", 0.9115, 0.6766, 0.8964], ["O", 0.9861, 0.7913, 0.9518], ["O", 0.8893, 0.9126, 0.7291], ["O", 0.6998, 0.7622, 0.4921], ["Al", 0.31, 0.3288, 0.7512], ["O", 0.1631, 0.2575, 0.6427], ["O", 0.2736, 0.4975, 0.9508], ["O", 0.3093, 0.6897, 0.6906], ["O", 0.0943, 0.3304, 0.8277], ["O", 0.3857, 0.2347, 0.6178], ["Al", 0.1793, 0.6141, 0.5179], ["Sm", 0.1648, 0.405, 0.8979], ["Al", 0.5098, 0.3899, 0.8682], ["O", 0.6325, 0.5036, 0.7432], ["Sm", 0.7316, 0.013, 0.5203], ["Al", 0.321, 0.7421, 0.7438], ["O", 0.5761, 0.0405, 0.4785]]}, "structure_after_r2scan": {"lattice_angstrom": [[10.88, 0.0, 0.0], [0.0, 10.88, 0.0], [0.0, 0.0, 30.823]], "sites_fractional": [["Si", 0.9789, 0.9862, 0.4391], ["Si", 0.2883, 0.2733, 0.4342], ["Si", 0.9946, 0.4934, 0.442], ["Si", 0.2773, 0.785, 0.4435], ["Si", 0.4896, 0.9843, 0.4378], ["Si", 0.7931, 0.2801, 0.441], ["Si", 0.4969, 0.4831, 0.4357], ["Si", 0.7615, 0.7829, 0.442], ["Si", 0.1325, 0.3822, 0.3972], ["Si", 0.3817, 0.1221, 0.394], ["Si", 0.1266, 0.8765, 0.3988], ["Si", 0.3761, 0.6301, 0.3993], ["Si", 0.6398, 0.3739, 0.3965], ["Si", 0.88, 0.1297, 0.3953], ["Si", 0.6252, 0.8758, 0.3936], ["Si", 0.8759, 0.6323, 0.4013], ["Si", 0.0069, 0.2546, 0.3526], ["Si", 0.2481, 0.0008, 0.3525], ["Si", 0.0017, 0.7509, 0.3542], ["Si", 0.2538, 0.5069, 0.3528], ["Si", 0.5073, 0.2522, 0.3524], ["Si", 0.7513, 0.0046, 0.352], ["Si", 0.4998, 0.7483, 0.3522], ["Si", 0.7559, 0.5068, 0.3534], ["Si", 0.125, 0.125, 0.3088], ["Si", 0.375, 0.375, 0.3088], ["Si", 0.125, 0.625, 0.3088], ["Si", 0.375, 0.875, 0.3088], ["Si", 0.625, 0.125, 0.3088], ["Si", 0.875, 0.375, 0.3088], ["Si", 0.625, 0.625, 0.3088], ["Si", 0.875, 0.875, 0.3088], ["Si", 0.0, 0.0, 0.2647], ["Si", 0.25, 0.25, 0.2647], ["Si", 0.0, 0.5, 0.2647], ["Si", 0.25, 0.75, 0.2647], ["Si", 0.5, 0.0, 0.2647], ["Si", 0.75, 0.25, 0.2647], ["Si", 0.5, 0.5, 0.2647], ["Si", 0.75, 0.75, 0.2647], ["Si", 0.125, 0.375, 0.2206], ["Si", 0.375, 0.125, 0.2206], ["Si", 0.125, 0.875, 0.2206], ["Si", 0.375, 0.625, 0.2206], ["Si", 0.625, 0.375, 0.2206], ["Si", 0.875, 0.125, 0.2206], ["Si", 0.625, 0.875, 0.2206], ["Si", 0.875, 0.625, 0.2206], ["Si", 0.0, 0.25, 0.1765], ["Si", 0.25, 0.0, 0.1765], ["Si", 0.0, 0.75, 0.1765], ["Si", 0.25, 0.5, 0.1765], ["Si", 0.5, 0.25, 0.1765], ["Si", 0.75, 0.0, 0.1765], ["Si", 0.5, 0.75, 0.1765], ["Si", 0.75, 0.5, 0.1765], ["Si", 0.125, 0.125, 0.1324], ["Si", 0.375, 0.375, 0.1324], ["Si", 0.125, 0.625, 0.1324], ["Si", 0.375, 0.875, 0.1324], ["Si", 0.625, 0.125, 0.1324], ["Si", 0.875, 0.375, 0.1324], ["Si", 0.625, 0.625, 0.1324], ["Si", 0.875, 0.875, 0.1324], ["Si", 0.9983, 0.0019, 0.0884], ["Si", 0.2489, 0.2488, 0.0869], ["Si", 0.9985, 0.5024, 0.0882], ["Si", 0.2506, 0.7475, 0.0902], ["Si", 0.5004, 0.9957, 0.089], ["Si", 0.7508, 0.2473, 0.0887], ["Si", 0.4985, 0.4991, 0.0891], ["Si", 0.7497, 0.75, 0.0867], ["Si", 0.1226, 0.3782, 0.0434], ["Si", 0.37, 0.1122, 0.0449], ["Si", 0.1221, 0.8706, 0.0481], ["Si", 0.3714, 0.6208, 0.0457], ["Si", 0.6165, 0.3676, 0.0468], ["Si", 0.8746, 0.1226, 0.0424], ["Si", 0.6208, 0.8718, 0.0421], ["Si", 0.8755, 0.6267, 0.042], ["Si", 0.9776, 0.2747, 0.0007], ["Si", 0.265, 0.9615, 0.0027], ["Si", 0.0222, 0.7398, 0.9998], ["Si", 0.2246, 0.5256, 0.0003], ["Si", 0.5118, 0.22, 0.004], ["Si", 0.7229, 0.0204, 0.0001], ["Si", 0.4743, 0.7588, 0.0008], ["Si", 0.7578, 0.4762, 0.006], ["O", 0.6814, 0.7189, 0.7889], ["Al", 0.7459, 0.8492, 0.5964], ["O", 0.277, 0.4718, 0.6396], ["Al", 0.6822, 0.3523, 0.6944], ["O", 0.024, 0.2398, 0.9522], ["O", 0.7469, 0.391, 0.5773], ["O", 0.1777, 0.6608, 0.5685], ["Al", 0.2871, 0.8613, 0.6696], ["Sm", 0.9242, 0.2739, 0.635], ["Al", 0.4521, 0.1981, 0.9095], ["O", 0.7149, 0.9917, 0.7878], ["Sm", 0.0983, 0.5476, 0.796], ["O", 0.2299, 0.7238, 0.7923], ["Al", 0.4562, 0.5409, 0.5246], ["O", 0.6605, 0.258, 0.7443], ["Sm", 0.433, 0.5299, 0.6823], ["Al", 0.6186, 0.747, 0.5386], ["Sm", 0.3899, 0.0688, 0.7317], ["Sm", 0.757, 0.5201, 0.8101], ["O", 0.7968, 0.6487, 0.7149], ["O", 0.4724, 0.6845, 0.5485], ["Al", 0.7862, 0.268, 0.5444], ["O", 0.4339, 0.7477, 0.8567], ["O", 0.929, 0.7529, 0.6426], ["Al", 0.5368, 0.3459, 0.7634], ["Al", 0.6237, 0.6592, 0.7384], ["Sm", 0.3045, 0.8189, 0.5691], ["O", 0.1406, 0.1038, 0.8823], ["O", 0.4308, 0.3351, 0.7128], ["O", 0.8592, 0.3688, 0.99], ["Sm", 0.1177, 0.6175, 0.6438], ["O", 0.3837, 0.8865, 0.4553], ["O", 0.832, 0.4124, 0.688], ["O", 0.4555, 0.3913, 0.5475], ["Al", 0.2149, 0.8712, 0.819], ["O", 0.8253, 0.3261, 0.8332], ["O", 0.595, 0.2605, 0.8884], ["O", 0.862, 0.8947, 0.4544], ["O", 0.3645, 0.3069, 0.8749], ["O", 0.7074, 0.7425, 0.9128], ["O", 0.6185, 0.8944, 0.5628], ["Sm", 0.7833, 0.5445, 0.6221], ["Sm", 0.7201, 0.1409, 0.8389], ["Al", 0.6201, 0.6062, 0.9199], ["O", 0.3875, 0.0634, 0.8933], ["O", 0.9264, 0.1635, 0.7665], ["Sm", 0.0678, 0.0432, 0.7321], ["Al", 0.8405, 0.7875, 0.6879], ["O", 0.7638, 0.2265, 0.4892], ["Al", 0.9096, 0.5229, 0.7188], ["O", 0.1945, 0.0014, 0.9582], ["O", 0.2145, 0.8578, 0.8778], ["O", 0.923, 0.4427, 0.7691], ["O", 0.3633, 0.8553, 0.9836], ["O", 0.6809, 0.1574, 0.5632], ["Al", 0.2486, 0.1145, 0.6237], ["O", 0.8735, 0.8911, 0.8753], ["O", 0.4587, 0.6976, 0.7596], ["O", 0.4178, 0.2407, 0.784], ["O", 0.8959, 0.3845, 0.4542], ["O", 0.3399, 0.9788, 0.8033], ["Sm", 0.8771, 0.8519, 0.8003], ["Sm", 0.3194, 0.6807, 0.9129], ["Al", 0.2479, 0.9983, 0.9043], ["O", 0.5577, 0.9702, 0.7099], ["Sm", 0.0101, 0.9425, 0.6192], ["O", 0.0509, 0.5505, 0.4859], ["O", 0.2825, 0.4752, 0.7645], ["O", 0.2784, 0.8909, 0.7276], ["O", 0.1774, 0.8233, 0.6307], ["O", 0.5509, 0.4218, 0.8159], ["O", 0.2029, 0.3448, 0.5565], ["O", 0.5051, 0.6876, 0.9558], ["O", 0.5537, 0.5393, 0.48], ["O", 0.6994, 0.5123, 0.9595], ["Al", 0.7298, 0.8981, 0.9048], ["O", 0.929, 0.2177, 0.5633], ["O", 0.708, 0.2174, 0.6613], ["Sm", 0.1045, 0.1658, 0.5338], ["O", 0.9282, 0.6566, 0.8247], ["O", 0.6264, 0.973, 0.8718], ["O", 0.5724, 0.7019, 0.686], ["O", 0.0228, 0.0488, 0.4835], ["O", 0.4901, 0.5321, 0.8926], ["Al", 0.245, 0.3413, 0.6107], ["O", 0.2249, 0.7546, 0.4922], ["Sm", 0.3987, 0.5806, 0.8188], ["O", 0.7323, 0.53, 0.8801], ["Sm", 0.9784, 0.0286, 0.9239], ["O", 0.0782, 0.9339, 0.797], ["O", 0.7206, 0.8713, 0.6537], ["O", 0.845, 0.1508, 0.8938], ["Sm", 0.5672, 0.2782, 0.6032], ["O", 0.3031, 0.5211, 0.5048], ["O", 0.2528, 0.033, 0.6714], ["Al", 0.5592, 0.855, 0.6693], ["O", 0.9488, 0.0793, 0.6706], ["O", 0.8636, 0.9304, 0.5719], ["O", 0.6228, 0.1276, 0.9871], ["O", 0.2259, 0.554, 0.8617], ["O", 0.7751, 0.9678, 0.9545], ["O", 0.9816, 0.4795, 0.9063], ["Sm", 0.2551, 0.1711, 0.8274], ["O", 0.1968, 0.0228, 0.579], ["Al", 0.9493, 0.2982, 0.7971], ["Sm", 0.7545, 0.0739, 0.7168], ["Sm", 0.82, 0.3526, 0.911], ["O", 0.7244, 0.6952, 0.5783], ["O", 0.2086, 0.1962, 0.7481], ["O", 0.4244, 0.8652, 0.6375], ["Sm", 0.5401, 0.8741, 0.8159], ["O", 0.0531, 0.5892, 0.7177], ["O", 0.439, 0.2597, 0.9608], ["O", 0.2513, 0.2391, 0.4849], ["O", 0.134, 0.643, 0.9868], ["O", 0.9768, 0.4768, 0.6249], ["Al", 0.3169, 0.3614, 0.5175], ["O", 0.4009, 0.3684, 0.4501], ["O", 0.6038, 0.4409, 0.6518], ["Sm", 0.903, 0.6715, 0.8985], ["O", 0.9817, 0.8002, 0.9541], ["O", 0.8911, 0.8946, 0.7259], ["O", 0.693, 0.77, 0.4889], ["Al", 0.3046, 0.3253, 0.7483], ["O", 0.1325, 0.23, 0.6282], ["O", 0.2674, 0.4869, 0.9518], ["O", 0.2928, 0.6919, 0.6889], ["O", 0.0949, 0.3294, 0.8231], ["O", 0.3644, 0.2228, 0.6152], ["Al", 0.1726, 0.6124, 0.5148], ["Sm", 0.1553, 0.3794, 0.9015], ["Al", 0.5101, 0.3873, 0.8699], ["O", 0.6091, 0.491, 0.7393], ["Sm", 0.7315, 0.0124, 0.5149], ["Al", 0.3089, 0.7394, 0.7428], ["O", 0.5601, 0.0408, 0.4782]]}, "definitions": "The barrier for holes is the channel's valence edge less the insulator's, and that for electrons is the insulator's conduction edge less the channel's. By our own rule, the glass's valence edge passes over one filled level for every 20 anions, which in oxides usually puts it 0.2 to 0.7 eV under the highest, and with nitrogen can put it further. Its conduction edge passes over up to as many empty levels that are spread over fewer than ten atoms.", "run_times": ["r²SCAN and HSE06 on the channel's crystal in our DFT code (8 atoms): 26 s on 16 vCPUs (Intel Xeon).", "melt, quench and vibrations of the glass with PET-MAD, 6 runs (105 atoms): 2,243 to 2,611 s each on 4 vCPUs (AMD EPYC).", "r²SCAN relaxation of the glass in our DFT code, 6 runs (105 atoms): 200 to 678 s each on 16 vCPUs (AMD EPYC, Intel Xeon).", "levels of the glass in our DFT code, once with HSE06 and twice with dielectric-dependent PBE0, 6 runs (105 atoms): 163 to 250 s each on 16 vCPUs (AMD EPYC).", "melt and quench of the insulator on the channel with PET-MAD, 10 runs (224 atoms): 530 to 1,203 s each on 16 vCPUs (AMD EPYC, Intel Xeon).", "r²SCAN relaxation of the stack in our DFT code, 10 runs (224 atoms): 123 to 314 s each on 16 vCPUs (AMD EPYC, Intel Xeon)."]}